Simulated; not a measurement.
{"formula": "Ba6Ga2NF", "space_group": "Fm-3m", "property": "Bader charges", "method": {"name": "r²SCAN+rVV10, with Bader's analysis of the density", "program": "our DFT code", "known_error": "In our tests on over 100 crystals, our DFT code's and VASP's mean charges of an element differed by 0.01 e in the median, and by about 0.3 e at most, in perchlorates, where our DFT code's match a calculation with all the electrons."}, "notes": ["A Bader charge is not an oxidation state: in a salt it's usually smaller, and in an alloy it also counts how the atoms share the space.", "Our own script averages the atoms' charges, and gives any maximum of the density on a bond between two like atoms of a non-metal or metalloid to those atoms.", "Electrons between the atoms, as in an electride, count as an atom's unless the density has a maximum there."], "caution": "The crystal's structure or ground state is in some doubt; see the notes after the results.", "values": {"mean_charges_e": {"Ba": 1.09, "Ga": -1.9, "N": -1.86, "F": -0.9}, "mean_basin_volumes_Å3": {"Ba": 31.1, "Ga": 53.9, "N": 17.4, "F": 14.4}}, "structure": {"cell": {"a": 10.932}, "sites": [["Ba", "24e", 0.2427, 0, 0], ["Ga", "8c", 0.25, 0.25, 0.25], ["N", "4a", 0, 0, 0], ["F", "4b", 0.5, 0.5, 0.5]], "relaxed_in": "r²SCAN+rVV10", "starting_structure": "a calculated one from the Alexandria database"}, "ground_state": {"method": "r²SCAN+rVV10", "program": "our DFT code", "energy_above_hull_meV_per_atom": 32, "magnetic_order": "ferromagnetic", "kind_of_order_is_decided_in_this_method": false}, "notes_on_the_results": {"notes": ["The remaining notes are on the crystal's structure and ground state.", "The magnetic order is undecided, since the lowest states are too close to rank with confidence. DFT often gives a metal weak moments that the real one lacks, so this one's may not be real."]}, "run_times": {"this_property": ["Our DFT code, r²SCAN+rVV10 single point with Bader charges (10 atoms, 7×7×7 k-mesh, spin-polarised): 32 s on 16 vCPUs (AMD EPYC)."]}}